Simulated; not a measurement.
{"formula": "MnCo3", "space_group": "P-6m2", "property": "magnetic ground state among collinear orders", "method": {"name": "r²SCAN", "program": "dft", "known_error": "On metals of V to Ni other than oxides and halides in our tests, it told rightly whether a magnet has a net moment or is an antiferromagnet in 82 of 96, made strong magnets' net moments 14% too large on average, and gave moments to 13 of 22 that have no magnetic order."}, "notes": ["The moments are spins alone, and a site's is that within a sphere whose radius is about 0.4 of its atom's shortest bond.", "A label such as Co1 counts that element's sites, in the structure's order.", "Moments that are too large can reverse the polarisation's sign, as they do in iron.", "r²SCAN puts the magnetic metals Cr, Fe and Co too low in energy beside many of their compounds, so one that has been made can seem unstable, most of all where that element is among its competing phases.", "In our tests r²SCAN made most magnetic metals' net moments too large, a few by over half. A weak moment can be several times too large, and even a large one may not be real."], "caution": "Some of these results are doubtful; see the notes after them.", "structure": {"cell": {"a": 2.564, "c": 8.103}, "sites": [["Mn", "1a", 0, 0, 0], ["Co", "1b", 0, 0, 0.5], ["Co", "2h", "1/3", "2/3", 0.2607]], "relaxed_in": "r²SCAN", "starting_structure": "a calculated one from the Alexandria database"}, "values": {"magnetic_order": "ferromagnetic", "kind_of_order_is_decided_in_this_method": true, "net_moment_μB_per_formula_unit": 8.84, "magnetisation_T": 2.23, "site_moments_μB": {"Mn": 3.44, "Co1": 1.9, "Co2": 1.94}, "spin_polarisation_at_fermi_level_percent": -64, "list_of_orders": [{"order": "parallel spins", "energy_meV_per_magnetic_atom": 0}, {"order": "Co opposed to Mn (spins opposed in none of the Co1–Co2 pairs at 2.44 Å, all of the Co2–Mn pairs at 2.58 Å and none of the Co1–Co2 pairs at 3.54 Å)", "energy_meV_per_magnetic_atom": 85}, {"order": "spins opposed in 1/3 of the Co1–Co2 pairs at 2.44 Å, 1/3 of the Co2–Mn pairs at 2.58 Å and 2/3 of the Co1–Co2 pairs at 3.54 Å", "energy_meV_per_magnetic_atom": 101}, {"order": "spins opposed in all of the Co1–Co2 pairs at 2.44 Å, none of the Co2–Mn pairs at 2.58 Å and all of the Co1–Co2 pairs at 3.54 Å", "energy_meV_per_magnetic_atom": 155}]}, "measured": ["Measured on Co0.75Mn0.25 (alloy, Fm-3m): ordered moment 0.21 μB (for Mn, average moment).", "Measured on Co0.75Mn0.25 (alloy, Fm-3m): saturation moment per atom 0.5 μB (magnetisation)."], "ground_state": {"method": "r²SCAN", "program": "dft", "energy_above_hull_meV_per_atom": 199}, "notes_on_the_results": {"notes": ["By their coarse meshes of k-points, the list's energies can be several meV off.", "The polarisation is averaged over about 0.1 eV, and is negative since it favours the minority spin.", "Another structure of this formula, one from the Materials Project in space group Pm-3m, lies 105 meV per atom below the crystal.", "This is the lowest state found from ten collinear starts. The list's distances and energies, per Mn or Co atom, are from rougher runs with fewer k-points, on the structure relaxed from parallel spins. With the two compared states relaxed and with the full k-points, the best other state of short period lies 69 meV per Mn or Co atom higher. An order that turns over less often, as with two layers up and two down, lies closer to parallel spins, at +64 meV per Mn or Co atom with the full k-points, but isn't counted as the best other state. The list leaves out further states, from +143 up."]}}